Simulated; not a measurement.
{"fragment": "CH3N(CH)CHCHN(CH2)CH2", "formula": "C6H10N2", "face": "δ-Ni₂Si(100)", "about": "Part of a network of reactions for the thermal atomic layer deposition of Ni2Si on itself. The slab was cut from the crystal at rev-vdW-DF2's lattice (a = 5.016, b = 3.715, c = 7.040 Å), and is 6.9 Å thick, with its lowest 44% of atoms held and Ni outermost. In rev-vdW-DF2 it had the lowest surface energy, by only 1 to 3%, of 57 endings of 9 low-index faces that aren't polar, each in its smallest cell, at chemical potentials midway between those of the film's equilibria with its two neighbouring solids. In rev-vdW-DF2's tests of this slab with Cl, CO and an adatom, a finer k-mesh than the energies' moved an energy of adsorption by up to 0.007 eV (0.5%), a wider cell (where the site was the same) by 0.009 eV (0.7%), and more held layers by 0.07 eV (5.0%), where the percentages are of those energies' mean size. The film is taken to be this form of the crystal, though it may grow in another, or be amorphous.", "method": "Plane-wave PAW DFT. rev-vdW-DF2 made the structures and vibrations, from starts that learned potentials proposed, and r²SCAN+rVV10, optB88-vdW and RPBE are single points on those structures. optB88-vdW is close kin to rev-vdW-DF2, so their agreement shows little, and RPBE has no dispersion, so it binds large fragments too weakly. A star marks what is adsorbed. Each fragment is alone in its cell on a clean face, where a film that grows is crowded and rough. Energies are electronic, with no zero-point energy unless they say so. The slab is Ni48Si24, with its lowest 32 atoms held, in a cell of 1.05 nm² by 25 Å, with a dipole correction. Its k-mesh is 2×2 shifted for structures and 3×3 for energies, which are extrapolated from a Gaussian smearing of 0.2 eV. Each energy had a search for lower electronic states. rev-vdW-DF2's also tested for a magnet, and the other methods have spin only where it found one. Free molecules and solids were relaxed in rev-vdW-DF2 too, in cells and meshes of their own, and each method has one cutoff for them and the slab. Atoms count as bonded within 1.22 times the sum of their covalent radii plus 0.1 Å, and hollows of different stacking aren't told apart. Wavenumbers are with the slab held still, so by the reduced mass the stretch of a bond to one of its atoms is too low, by up to about half where that atom is much the lighter.", "search": "The learned potential PET-MAD relaxed 112 starts, which were made by docking it at random sites. It then tried 96 changes to the lowest. Another learned potential relaxed 144 more starts. DFT relaxed 5 of the proposed structures.", "known_errors": ["Against 9 binding energies of H, O and small molecules on Ru, Rh and Ir, derived from measurements, the mean absolute error was 0.33 eV (29% of the mean size) in rev-vdW-DF2, 0.49 (43%) in r²SCAN+rVV10, 0.33 (29%) in optB88-vdW and 0.29 (25%) in RPBE. In rev-vdW-DF2, all of them were too strong. RPBE's error is mostly that of NH₃ and two alkanes, which it binds too weakly or not at all. In rev-vdW-DF2, 7 differences between them of over 0.2 eV (0.61 on average) were 25% off, and 100% had the right sign. So rev-vdW-DF2 missed our pass mark (0.2 eV and 25%, with differences under 50% off and 85% right in sign). Trends between faces are barely tested. No measured case had a halogen, a precursor or a large ligand, or was on Mo or a compound.", "A random 75 early fragments were searched again, about three times as hard and from another seed. In rev-vdW-DF2 that found a state over 0.1 eV lower (3% of a mean formation energy) in 6 of them, by at most 0.8 eV. The larger ones among them had had about 50 to 65 starts on PET-MAD, where later ones have 112."], "first_starts_that_became_something_else_on_PET-MAD": {"cyclo[CH2CHN(CH3)CHCHN(CH2)]*": 3, "cyclo[CH(CHN(CH)(CH3))CH2N(CH2)]*": 1, "cyclo[CH2N(CH)(CH3)CHCHN(CH2)]*": 1, "cyclo[CH2CH2N(CHCHN(CH)(CH3))]*": 1}, "formation_energy_eV": {"reaction": "6 CH4(g) + 2 NH3(g) → CH3N(CH)CHCHN(CH2)CH2* + 10 H2(g)", "rev-vdW-DF2": 6.66, "r²SCAN+rVV10": 7.46, "optB88-vdW": 6.66, "RPBE": 9.59, "range": "2.93 eV, 39% of their mean size (0.80 eV without RPBE)", "signs": "agree"}, "in_rev-vdW-DF2": {"bonded": "C to 1 Ni (×5)", "bonds_to_the_slab_Å": {"C1–Ni(s)": [1.86], "C8–Ni(s)": [2.04], "C10–Ni(s)": [2.04], "C13–Ni(s)": [2.06], "C16–Ni(s)": [2.05]}, "own_bonds_Å": {"C1–N3": 1.34, "N3–C4": 1.47, "N3–C8": 1.43, "C8–C10": 1.42, "C10–N12": 1.4, "N12–C13": 1.43, "N12–C16": 1.42}, "bader_charge_e": -0.32, "bader_charges_e": {"C1": 0.3, "N3": -1.12, "C4": 0.32, "C8": 0.23, "C10": 0.28, "N12": -1.07, "C13": 0.19, "C16": 0.2}, "work_function_eV": {"clean": 4.95, "with_it": 3.72}, "d_band_centre_of_the_bonded_atoms_when_clean_eV": -1.41, "largest_move_of_a_slab_atom_Å": 0.41, "wavenumbers_cm-1": "61 102 136 153 199 221 276 282 301 356 370 405 416 488 508 540 546 592 647 675 767 803 823 850 859 912 983 1059 1072 1092 1102 1133 1206 1229 1302 1318 1330 1355 1399 1415 1425 1429 1458 1479 2921 2946 2951 2951 2997 3043 3048 3053 3075 3098", "poses_and_their_eV_above_it_on_the_structures_mesh": [["C to 1 Ni (×5)", 0.0], ["C to 1 Ni (×4); C to 1 Si", 0.09], ["C to 1 Ni (×5)", 0.14], ["C to 1 Ni and 1 Si; C to 1 Ni (×3)", 0.25]], "structure_Å": "C1 0.00 0.00 1.71; H2 -0.01 -0.96 2.25; N3 -0.90 0.84 2.25; C4 -1.96 0.37 3.15; H5 -1.71 -0.64 3.49; H6 -2.05 1.04 4.01; H7 -2.92 0.33 2.61; C8 -0.91 2.21 1.84; H9 0.09 2.62 1.86; C10 -2.04 3.05 1.96; H11 -3.01 2.69 2.31; N12 -1.93 4.45 1.96; C13 -0.69 5.03 1.54; H14 0.15 4.62 2.12; H15 -0.74 6.12 1.64; C16 -3.13 5.21 1.85; H17 -2.95 6.24 2.17; H18 -3.93 4.73 2.43; Ni(s) 0.93 0.17 0.11; Ni(s) -1.72 2.56 0.01; Ni(s) -0.04 4.56 -0.36; Ni(s) -4.17 5.21 0.09"}, "run_times": ["a search for a fragment's poses with the learned potential PET-MAD (90 atoms): 942 s on 16 vCPUs (AMD EPYC).", "relaxations with a learned potential, and not DFT (90 atoms): 33 s on one shared H100.", "rev-vdW-DF2 relaxation of a slab, 6 runs (72 to 90 atoms): 23 to 361 s each on 16 vCPUs (AMD EPYC, Intel Xeon).", "rev-vdW-DF2 single point on a slab, with a search for lower electronic states, 4 runs (72 to 90 atoms): 17 to 256 s each on 16 vCPUs (AMD EPYC).", "r²SCAN+rVV10 single point on a slab, with a search for lower electronic states, 2 runs (72 to 90 atoms): 100 to 161 s each on 16 vCPUs (AMD EPYC).", "optB88-vdW single point on a slab, with a search for lower electronic states, 2 runs (72 to 90 atoms): 37 to 39 s each on 16 vCPUs (AMD EPYC).", "RPBE single point on a slab, with a search for lower electronic states, 2 runs (72 to 90 atoms): 30 to 43 s each on 16 vCPUs (AMD EPYC).", "rev-vdW-DF2 force constants of an adsorbate by finite differences in the DFT code, 3 runs (90 atoms): 524 to 1,960 s each on 16 vCPUs (AMD EPYC, Intel Xeon)."]}